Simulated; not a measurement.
{"formula": "LaFeSi", "space_group": "P4/nmm", "property": "phonon-limited electrical resistivity", "method": {"name": "An attempt at harmonic phonons and their coupling to each spin's electrons by linear response in PBEsol, without spin–orbit coupling", "program": "dft", "known_error": "It leaves out magnons and disorder of the spins, and in our tests it gave 0.24 to 0.79 times the measured resistivities of seven magnets that are ordered at 300 K, and Fe's current a polarisation of 21%, against 77% measured in a film (arXiv:2412.20531)."}, "notes": ["It's in PBEsol since we don't run r²SCAN's linear response on magnets.", "The remaining notes are on the crystal's structure and ground state.", "r²SCAN puts the magnetic metals Cr, Fe and Co too low in energy beside many of their compounds, so one that has been made can seem unstable, most of all where that element is among its competing phases.", "r²SCAN can give a metal moments that are too large, or that the real one lacks, and can choose the wrong order."], "caution": "The crystal's structure or ground state is in some doubt; see the notes after the results.", "structure": {"origin_choice": 2, "cell": {"a": 4.194, "c": 7.048}, "sites": [["La", "2c", 0.25, 0.25, 0.3192], ["Fe", "2a", 0.75, 0.25, 0], ["Si", "2c", 0.25, 0.25, 0.8272]], "relaxed_in": "r²SCAN", "starting_structure": "a calculated one from the Materials Project"}, "values": {"resistivity_300K_microohm_cm": null}, "ground_state": {"method": "r²SCAN", "program": "dft", "energy_above_hull_meV_per_atom": 62, "magnetic_order": "antiferromagnetic"}, "notes_on_the_results": {"notes": ["No value is given. PBEsol loses its moments, so the response would be of another state than the ground state's. Either state may be the real one.", "The remaining notes are on the crystal's structure and ground state.", "In its magnetic order, a distortion strains the crystal by up to 0.8%, which is averaged out in the structure that is given."]}, "run_times": {"this_property": ["PBEsol single point, 2 runs (12 atoms): 12 s (36 k-points, spin-polarised) and 13 s (360 k-points) on 4 vCPUs (AMD EPYC).", "PBEsol single point (12 atoms, 360 k-points, spin-polarised): 10 s on 16 vCPUs (AMD EPYC).", "PBEsol relaxation (12 atoms, 150 k-points, spin-polarised, 6 steps): 14 s on 16 vCPUs (AMD EPYC).", "Together these used 8.1 vCPU-minutes."]}}